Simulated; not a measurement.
{"material": "amorphous In₃₇Sn₃₂Ga₃₁ oxide", "family": "amorphous oxide semiconductors", "design": {"base": "In", "second": "Sn", "second_percent": 32, "third": "Ga", "third_percent": 31, "fourth": null, "fourth_percent": 0}, "nominal_atomic_percent": {"Ga": 11.65, "In": 13.91, "O": 62.41, "Sn": 12.03}, "method": "One cell of this glass, which learned potentials quenched from the melt and DFT then relaxed. One cell's values scatter about the glass's. Springs kept the hot anions from pairing. So fast a quench leaves more disorder than a real glass has, and the composition may really crystallise or unmix. VASP then calculated the cells in r²SCAN+rVV10 at one k-point, without spin. A cell counts as relaxed if no force is over 0.15 eV/Å. A learned potential proposes how the ions follow a strain or a field, and directions in which it slides are pinned. That can leave one cell's modulus a fifth too high. The moduli are Voigt's averages, an upper bound. Neighbours are counted within 1.32 times the cation's usual distance to its three nearest anions, and their means are over the cations. The mean bond length averages each kind of bond's median. The formation energy is from the elements' crystals and molecules, whose runs had their own cutoff and k-meshes, with no correction. The electrons' responses are plain r²SCAN's. ε∞ is from our DFT code, by perturbation theory on a 3×3×3 mesh, with the cells as VASP had relaxed them. The ions' part of κ is VASP's, with Born charges from a finite field at one k-point. The spectrum is VASP's, of independent electrons on a 3×3×3 mesh, with the empty bands raised by HSE06's shift. Tauc's line is fitted where α is 30,000 to 200,000 per cm, and no gap is given where it ends well below the cells' lowest transitions. The index is at 633 nm, from our DFT code's ε∞, with that spectrum's dispersion.", "check_against_measurements": {"summary": "Against measurements on dense films and bulk glasses of oxides and oxynitrides, this method's mean error, and its root-mean-square error in a change, were: density 1% low and 5% (45 cases); Young's modulus 18% low and 21% (29 cases); index 1% high and 3% (34 cases); dielectric constant κ 3% low and 37% (76 cases); Tauc gap 13% low and 23% (31 cases, and 1 with no value). Over amorphous materials of all sorts, they were 1% high and 2% for 50 bond lengths, and 1% high and 13% for 53 coordination numbers. No formation energy or thermal conductivity was compared. Those cases had ε∞ from VASP's finite field at one k-point, so the index and κ with our DFT code's ε∞ haven't been compared with measurements.", "properties": {"density": {"bar": "met", "least_change_taken_as_resolved": "12%"}, "Young's modulus": {"bar": "missed, with an error in a change of 21% (23% among films), against a bar of 11% and 64% for predicting no change", "least_change_taken_as_resolved": "26%"}, "refractive index": {"bar": "missed, with an error in a change of 4.1% among films, against a bar of 3.5% and 19% for predicting no change", "least_change_taken_as_resolved": "7%"}, "dielectric constant κ": {"bar": "missed, with an error in a change of 37% (45% among films), against a bar of 15% and 90% for predicting no change", "least_change_taken_as_resolved": "57%"}, "mean bond length": {"bar": "missed, with an error in a change of 2.7% among films, against a bar of 2% and 22% for predicting no change", "least_change_taken_as_resolved": "4%"}, "mean coordination number": {"bar": "missed, with an error in a change of 13% (15% among films), against a bar of 10% and 69% for predicting no change", "least_change_taken_as_resolved": "17%"}}}, "atoms_in_the_cell": {"Ga": 12, "In": 14, "O": 63, "Sn": 12}, "density_g_per_cm3": 6.405, "youngs_modulus_gpa": 126.973, "mean_coordination": 5.421, "mean_bond_length_angstrom": 2.064, "formation_energy_ev_per_atom": -1.848, "static_dielectric_constant": 15.111, "refractive_index": 2.09, "bulk_modulus_gpa": 121.06, "shear_modulus_gpa": 47.907, "electronic_dielectric_constant": 4.169, "hse06_gap_between_levels_at_gamma_ev": 2.615, "failures": [], "structure_from_the_learned_potential": {"cubic_cell_side_angstrom": 10.849, "positions_angstrom": {"Ga": [[1.157, 6.32, 8.863], [1.401, 0.048, 7.472], [4.246, 2.296, 5.319], [2.425, 8.868, 2.504], [5.234, 9.278, 0.229], [10.345, 6.472, 6.541], [4.645, 3.085, 0.397], [4.815, 4.653, 8.079], [8.045, 7.082, 1.304], [0.707, 0.559, 3.924], [4.123, 8.023, 7.872], [2.044, 4.394, 6.11]], "In": [[9.665, 4.179, 4.014], [0.562, 6.363, 1.282], [6.996, 2.342, 7.074], [6.831, 6.769, 9.131], [8.537, 9.911, 1.676], [9.353, 4.146, 8.858], [2.512, 0.946, 0.704], [7.112, 9.374, 6.66], [2.014, 3.348, 9.242], [2.667, 3.729, 3.237], [8.578, 0.33, 4.548], [4.563, 0.607, 8.487], [9.776, 8.78, 9.378], [5.554, 0.494, 2.584]], "O": [[7.546, 0.521, 2.774], [3.444, 4.206, 1.366], [9.407, 6.295, 4.732], [9.067, 5.152, 6.995], [6.168, 6.307, 4.495], [9.467, 10.427, 10.802], [4.238, 1.617, 1.549], [2.467, 2.737, 5.152], [3.169, 8.308, 6.31], [2.733, 7.585, 1.044], [4.834, 4.595, 10.001], [5.637, 9.156, 4.938], [5.252, 7.504, 10.523], [7.637, 4.897, 9.793], [0.908, 9.917, 8.926], [3.16, 0.039, 6.94], [3.742, 10.128, 10.205], [4.769, 3.485, 3.955], [2.161, 10.19, 3.937], [4.545, 0.731, 4.402], [1.056, 2.213, 10.758], [9.639, 7.737, 2.006], [2.048, 5.438, 10.386], [8.387, 10.013, 8.349], [6.448, 1.465, 8.958], [2.717, 5.364, 4.627], [0.418, 7.688, 10.536], [3.508, 8.048, 3.833], [9.939, 1.928, 4.53], [0.233, 3.997, 5.63], [1.406, 6.102, 6.747], [10.055, 4.669, 0.302], [7.598, 4.107, 4.58], [7.216, 0.583, 6.033], [2.685, 7.592, 8.951], [5.336, 9.437, 7.959], [3.637, 2.075, 9.882], [1.057, 7.569, 3.171], [1.289, 1.851, 2.591], [0.398, 0.306, 5.898], [9.143, 3.033, 2.247], [7.514, 7.354, 7.173], [1.666, 9.976, 1.165], [8.478, 9.106, 4.97], [4.9, 2.181, 6.987], [0.678, 4.598, 2.586], [5.088, 6.481, 7.932], [10.179, 10.226, 3.253], [1.145, 1.872, 7.878], [3.118, 4.204, 7.631], [0.469, 4.536, 8.546], [7.118, 8.358, 2.264], [6.246, 3.391, 1.432], [4.663, 9.45, 2.044], [10.414, 7.168, 8.246], [7.792, 5.435, 2.026], [5.08, 6.195, 2.157], [0.291, 8.08, 5.63], [8.756, 2.366, 10.38], [6.672, 10.447, 0.28], [6.406, 4.378, 7.148], [8.161, 7.689, 10.435], [9.048, 2.411, 7.587]], "Sn": [[2.046, 7.181, 5.054], [10.658, 2.221, 6.428], [5.487, 7.881, 3.348], [8.057, 3.896, 0.68], [7.982, 0.54, 9.788], [9.993, 8.205, 3.985], [3.893, 6.022, 0.388], [3.766, 9.922, 5.23], [6.143, 4.683, 3.154], [0.058, 3.064, 1.342], [2.028, 8.905, 10.311], [7.455, 5.718, 5.958]]}}, "structure_relaxed_by_dft": {"cubic_cell_side_angstrom": 10.813, "positions_angstrom": {"Ga": [[1.144, 6.299, 8.834], [1.4, 0.039, 7.44], [4.21, 2.28, 5.331], [2.437, 8.845, 2.493], [5.217, 9.248, 0.228], [10.31, 6.44, 6.516], [4.63, 3.067, 0.403], [4.811, 4.597, 8.049], [8.007, 7.047, 1.285], [0.723, 0.564, 3.91], [4.114, 7.988, 7.852], [2.031, 4.381, 6.096]], "In": [[9.621, 4.166, 3.991], [0.538, 6.344, 1.286], [6.986, 2.34, 7.022], [6.803, 6.738, 9.087], [8.517, 9.877, 1.664], [9.31, 4.121, 8.827], [2.498, 0.939, 0.705], [7.097, 9.347, 6.631], [2.001, 3.337, 9.223], [2.644, 3.7, 3.226], [8.57, 0.345, 4.527], [4.555, 0.611, 8.479], [9.741, 8.76, 9.337], [5.549, 0.518, 2.579]], "O": [[7.538, 0.532, 2.759], [3.429, 4.197, 1.368], [9.35, 6.275, 4.705], [9.033, 5.11, 6.969], [6.143, 6.281, 4.48], [9.452, 10.411, 10.762], [4.2, 1.621, 1.578], [2.418, 2.697, 5.139], [3.133, 8.297, 6.304], [2.732, 7.567, 1.036], [4.829, 4.572, 9.973], [5.628, 9.107, 4.938], [5.228, 7.474, 10.465], [7.611, 4.898, 9.787], [0.896, 9.876, 8.895], [3.168, 0.065, 6.917], [3.72, 10.099, 10.168], [4.739, 3.467, 3.958], [2.182, 10.165, 3.927], [4.565, 0.726, 4.413], [1.031, 2.191, 10.712], [9.601, 7.707, 1.994], [2.037, 5.404, 10.357], [8.369, 10.0, 8.301], [6.437, 1.484, 8.926], [2.713, 5.341, 4.603], [0.406, 7.665, 10.506], [3.508, 7.995, 3.825], [9.927, 1.945, 4.501], [0.22, 4.017, 5.611], [1.409, 6.095, 6.728], [10.024, 4.676, 0.316], [7.561, 4.06, 4.568], [7.183, 0.588, 5.989], [2.676, 7.559, 8.935], [5.327, 9.408, 7.939], [3.622, 2.062, 9.858], [1.053, 7.545, 3.158], [1.298, 1.848, 2.573], [0.391, 0.298, 5.87], [9.109, 2.989, 2.234], [7.502, 7.334, 7.145], [1.64, 9.947, 1.166], [8.446, 9.084, 4.938], [4.877, 2.219, 7.003], [0.664, 4.583, 2.593], [5.068, 6.435, 7.872], [10.161, 10.199, 3.23], [1.145, 1.861, 7.861], [3.097, 4.187, 7.612], [0.456, 4.509, 8.504], [7.083, 8.338, 2.239], [6.233, 3.345, 1.444], [4.632, 9.432, 2.047], [10.356, 7.139, 8.222], [7.775, 5.404, 2.046], [5.084, 6.17, 2.129], [0.287, 8.063, 5.609], [8.738, 2.376, 10.335], [6.648, 10.435, 0.27], [6.418, 4.365, 7.134], [8.124, 7.682, 10.386], [9.03, 2.37, 7.564]], "Sn": [[2.042, 7.159, 5.035], [10.639, 2.23, 6.404], [5.474, 7.854, 3.336], [8.03, 3.878, 0.687], [7.972, 0.553, 9.745], [9.959, 8.182, 3.967], [3.876, 6.0, 0.383], [3.772, 9.891, 5.225], [6.111, 4.654, 3.151], [0.057, 3.058, 1.333], [2.013, 8.877, 10.284], [7.434, 5.7, 5.932]]}}, "run_times": ["r²SCAN response to a field in our DFT code, 4 runs (101 atoms): 28 to 38 s each on one H100."]}